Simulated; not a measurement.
{"formula": "Ta2CrSi6", "space_group": "C222", "property": "magnetic ground state among collinear orders", "method": {"name": "r²SCAN", "program": "dft", "known_error": "On metals of V to Ni other than oxides and halides in our tests, it told rightly whether a magnet has a net moment or is an antiferromagnet in 82 of 96, made strong magnets' net moments 14% too large on average, and gave moments to 13 of 22 that have no magnetic order. Its competing phases and elements may have used any of our builds. Put on one zero, their energies agreed within 0.13 meV per atom in nine of ten, but about one magnetic run in fifty ended in another state."}, "notes": ["The moments are spins alone, and a site's is that within a sphere whose radius is about 0.4 of its atom's shortest bond.", "The values with spin–orbit coupling rest on a further run, with no atom moved and the spins started along c. All the others leave it out.", "r²SCAN puts the magnetic metals Cr, Fe and Co too low in energy beside many of their compounds, so one that has been made can seem unstable, most of all where that element is among its competing phases.", "Plain r²SCAN's moments in the antiferromagnetic metals that we tested were about right where the measured ones are large, but 1 to 2 μB too high where those are about 2 μB or less. Plain r²SCAN also gives moments, small or large, to many metals that have no magnetic order."], "caution": "Some of these results are doubtful; see the notes after them.", "structure": {"cell": {"a": 4.634, "b": 8.21, "c": 6.481}, "sites": [["Ta", "4k", 0.25, 0.25, 0.6671], ["Cr", "2a", 0, 0, 0], ["Si", "4g", 0, 0.3441, 0], ["Si", "8l", 0.2455, 0.4222, 0.3274]], "relaxed_in": "r²SCAN", "starting_structure": "a calculated one from the Alexandria database"}, "values": {"magnetic_order": "antiferromagnetic", "kind_of_order_is_decided_in_this_method": true, "net_moment_μB_per_formula_unit": 0.0, "site_moments_μB": {"Cr": [1.46, -1.46]}, "with_spin_orbit": {"sizes_of_spin_moments_μB": {"Cr": 1.43}}, "without_it_on_the_same_k_points": {"sizes_of_spin_moments_μB": {"Cr": 1.43}}, "list_of_orders": [{"order": "the ground state's order (spins opposed in none of the Cr–Cr pairs at 4.63 Å, all at 4.70 Å and all at 6.52 Å)", "energy_meV_per_magnetic_atom": -22}, {"order": "spins opposed in all of the Cr–Cr pairs at 4.63 Å, half at 4.70 Å and none at 6.52 Å", "energy_meV_per_magnetic_atom": -13.1}, {"order": "spins opposed in all of the Cr–Cr pairs at 4.63 Å, half at 4.70 Å and all at 6.52 Å", "energy_meV_per_magnetic_atom": -5.7}, {"order": "parallel spins", "energy_meV_per_magnetic_atom": 0}]}, "ground_state": {"method": "r²SCAN", "program": "dft", "energy_above_hull_meV_per_atom": 66}, "notes_on_the_results": {"notes": ["By their coarse meshes of k-points, the list's energies can be several meV off.", "Spins are parallel out to 4.63 Å, and opposed in all of the Cr–Cr pairs at 4.71 Å and in all at 6.48 Å.", "This is the lowest state found from 11 collinear starts. The list's distances and energies, per Cr, are from rougher runs with fewer k-points, on the structure relaxed from parallel spins. With the two compared states relaxed and with the full k-points, this state lies 32 meV per Cr below parallel spins. The list leaves out further states, from +12.9 up."]}}